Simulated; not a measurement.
{"formula": "FeReF6", "space_group": "C2/m", "property": "magnetic ground state among collinear orders", "method": {"name": "r²SCAN+U (U = 2.5 eV on Fe)", "program": "dft", "known_error": "On oxides and halides with a U in our tests, it told rightly whether a magnet has a net moment or is an antiferromagnet in 158 of 184, missed measured ordered moments by 0.3 μB on average, and gave an order to 10 of 11 that really have none. Its competing phases and elements may have used any of our builds. Put on one zero, their energies agreed within 0.13 meV per atom in nine of ten, but about one magnetic run in fifty ended in another state."}, "notes": ["The moments are spins alone, and a site's is that within a sphere whose radius is about 0.4 of its atom's shortest bond. That holds only a third to three quarters of a 4d or 5d ion's spin.", "A label such as F1 counts that element's sites, in the structure's order.", "The values with spin–orbit coupling rest on a further run, with no atom moved and the spins started along c. All the others leave it out.", "With spin–orbit coupling a gap in r²SCAN+U is usually too narrow, so it needn't be nearer the real one than the gap without.", "The magnetic orders were compared without spin–orbit coupling, which is strong on Re, and can change which is lowest."], "caution": "Some of these results are doubtful; see the notes after them.", "structure": {"cell": {"a": 9.203, "b": 5.744, "c": 5.237, "beta": 124.15}, "sites": [["Fe", "2a", 0, 0, 0], ["Re", "2d", 0, 0.5, 0.5], ["F", "4i", 0.2587, 0, 0.3916], ["F", "8j", 0.0631, 0.2586, 0.8096]], "relaxed_in": "r²SCAN+U (U = 2.5 eV on Fe)", "starting_structure": "a calculated one from the Alexandria database"}, "values": {"magnetic_order": "ferrimagnetic", "kind_of_order_is_decided_in_this_method": true, "net_moment_μB_per_formula_unit": 1.0, "magnetisation_T": 0.1, "site_moments_μB": {"Fe": 3.48, "Re": -1.46, "F1": -0.05, "F2": -0.04}, "with_spin_orbit": {"sizes_of_spin_moments_μB": {"Fe": 3.48, "Re": 1.43}, "net_spin_moment_μB_per_formula_unit": 1.06}, "without_it_on_the_same_k_points": {"sizes_of_spin_moments_μB": {"Fe": 3.48, "Re": 1.46}, "net_spin_moment_μB_per_formula_unit": 1.0}, "list_of_orders": [{"order": "the ground state's order (spins opposed in all of the Fe–Re pairs at 3.84 Å, all at 3.91 Å and none of the Fe–Fe pairs at 5.29 Å)", "energy_meV_per_magnetic_atom": -29}, {"order": "spins opposed in all of the Fe–Re pairs at 3.84 Å, half at 3.91 Å and all of the Fe–Fe pairs at 5.29 Å", "energy_meV_per_magnetic_atom": -21}, {"order": "spins opposed in none of the Fe–Re pairs at 3.84 Å, all at 3.91 Å and none of the Fe–Fe pairs at 5.29 Å", "energy_meV_per_magnetic_atom": -16.8}, {"order": "parallel spins", "energy_meV_per_magnetic_atom": 0}]}, "ground_state": {"method": "r²SCAN+U", "program": "dft", "energy_above_hull_meV_per_atom": 9}, "notes_on_the_results": {"notes": ["By their coarse meshes of k-points, the list's energies can be several meV off.", "The crystal lies 9 meV per atom above another structure of this formula, one from our own calculations in space group P-1.", "Spins are opposed in all of the Fe–Re pairs at 3.81 Å and in all at 3.89 Å. The pairs that F bridges at over 140° are Fe–F–Re at 3.89 Å (152°), all opposed.", "This is the lowest state found from 11 collinear starts. The list's distances and energies, per Fe or Re atom, are from rougher runs with fewer k-points, on the structure relaxed from parallel spins. With the two compared states relaxed and with the full k-points, this state lies 31 meV per Fe or Re atom below parallel spins. The list leaves out further states, from −15.0 up.", "The electrons with a U may settle in several states, and this is the lowest that a search found in this cell. A run that starts from free atoms' orbitals, with high parallel spins, ends instead in another insulating state. That lies 2 meV per atom above the lowest state that a search of the orbitals finds, with both on a starting guess that a learned potential had relaxed and DFT hadn't.", "The crystal has moments on Re, which has no U, and in our tests on such compounds the gap in r²SCAN+U was typically a third of HSE06's."]}}